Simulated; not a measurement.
{"series": "A film of a tetragonal (P4mm) perovskite-type crystal (001), 17 cation planes thick, ending in BO₂, at the polar bulk's lattice, between Cu(001) electrodes", "what_changes": "the film", "about": "These values are gathered from the members' own records, and the series may have further members that aren't given here. A pair of members is compared in the methods that have both. The methods disagree on it if two put it in opposite orders, each by more than any stated margin, and it's otherwise too close to tell if one is within that margin. Signs are counted likewise. A percentage is null where the mean size is within the margin. Agreement between methods doesn't show that they're right.", "quantities": [{"quantity": "the electron barrier at the top electrode, with the polarisation pointing towards it, with HSE06's band edges, in eV", "methods_and_checks": ["Each is a shorted, periodic stack at 0 K, relaxed in r²SCAN+rVV10 in VASP from one domain, with interfaces that the learned potential PET-MAD proposed. The other methods are single points on that structure. The electrodes are strained onto the film, by amounts and in cells that can differ between members. An alloy is one ordered arrangement. A stack with an electrode of pure Fe, Co or Ni has collinear spin, and any other has no spin, even if it's magnetic. A barrier is the distance from the Fermi level to the film's band edge, extrapolated to its outermost cations along the straight line of the electrostatic potential at its middle's atoms, whose slope is the field. In a polar (001) fluorite that line is fitted with a tail from each face, which falls to 31% a plane, so its field is the one that the middle would have without the faces' distortions. The values with HSE06's edges are r²SCAN+rVV10's, moved by HSE06's shift of the edge in the film's bulk, so for one bulk their changes are r²SCAN+rVV10's own. These ideal interfaces miss our marks against measured ones, which are rough, oxidised and full of defects. Our 52 barriers with HSE06's edges are a mean of 0.6 eV (28%) off, counting three that we couldn't calculate as wholly wrong, and their changes between electrodes 0.47 eV (94%), with 71% of signs right. In GaN the Fermi level always came out too near the valence band, by up to 1.2 eV. In our own tests, HSE06 in the whole stack differed from its edges alone by a mean of 0.15 eV, and by up to 0.7 (25%). An electrode twice as thick moved two stacks' barriers by up to 0.07 eV (3%), and Quantum ESPRESSO matched VASP's PBEsol barriers to a mean of 0.01 eV (under 1%). Faces of nearly the same energy can have very different barriers, and the search can miss a lower one. Between HfO₂, Hf₀.₅Zr₀.₅O₂ and ZrO₂ on one electrode, beyond the usual shift between those films, 30% of the barriers differed by over 0.25 eV (14% of their mean), and the worst by 2.5 eV, which can reverse the change on switching. So such a difference may come from the face that was found, and not from the film or electrode."], "members": [{"member": "PbTiO₃", "note": "Its cell has 15 Å², with an electrode strained by up to 9%. It has doubts on the k-mesh. "}, {"member": "PbZr₀.₅Ti₀.₅O₃", "note": "Its cell has 32 Å², with an electrode strained by up to 0%. It has no rotation axis, so its faces can slide as they relax. It has doubts on a band edge that may pin a lower method.", "HSE06's edges on r²SCAN+rVV10's line-up": 0.63}]}, {"quantity": "the electron barrier at the top electrode, with the polarisation pointing towards it, in eV", "methods_and_checks": ["Each is a shorted, periodic stack at 0 K, relaxed in r²SCAN+rVV10 in VASP from one domain, with interfaces that the learned potential PET-MAD proposed. The other methods are single points on that structure. The electrodes are strained onto the film, by amounts and in cells that can differ between members. An alloy is one ordered arrangement. A stack with an electrode of pure Fe, Co or Ni has collinear spin, and any other has no spin, even if it's magnetic. A barrier is the distance from the Fermi level to the film's band edge, extrapolated to its outermost cations along the straight line of the electrostatic potential at its middle's atoms, whose slope is the field. In a polar (001) fluorite that line is fitted with a tail from each face, which falls to 31% a plane, so its field is the one that the middle would have without the faces' distortions. These ideal interfaces miss our marks against measured ones, which are rough, oxidised and full of defects. Our 52 barriers with HSE06's edges are a mean of 0.6 eV (28%) off, counting three that we couldn't calculate as wholly wrong, and their changes between electrodes 0.47 eV (94%), with 71% of signs right. In GaN the Fermi level always came out too near the valence band, by up to 1.2 eV. In our own tests, HSE06 in the whole stack differed from its edges alone by a mean of 0.15 eV, and by up to 0.7 (25%). An electrode twice as thick moved two stacks' barriers by up to 0.07 eV (3%), and Quantum ESPRESSO matched VASP's PBEsol barriers to a mean of 0.01 eV (under 1%). Faces of nearly the same energy can have very different barriers, and the search can miss a lower one. Between HfO₂, Hf₀.₅Zr₀.₅O₂ and ZrO₂ on one electrode, beyond the usual shift between those films, 30% of the barriers differed by over 0.25 eV (14% of their mean), and the worst by 2.5 eV, which can reverse the change on switching. So such a difference may come from the face that was found, and not from the film or electrode."], "members": [{"member": "PbTiO₃", "note": "Its cell has 15 Å², with an electrode strained by up to 9%. It has doubts on the k-mesh. ", "r²SCAN+rVV10": -0.51, "PBEsol": -0.49, "LDA": -0.48, "RPBE": -0.48}, {"member": "PbZr₀.₅Ti₀.₅O₃", "note": "Its cell has 32 Å², with an electrode strained by up to 0%. It has no rotation axis, so its faces can slide as they relax. It has doubts on a band edge that may pin a lower method.", "r²SCAN+rVV10": 0.32, "PBEsol": 0.15, "LDA": 0.1, "RPBE": 0.19}], "agreement": {"margin": 0.05, "all methods": {"on_each_member's_sign": {"agree": 2, "disagree": 0}, "on_each_pair's_order": {"agree": 1, "disagree": 0}}, "PBEsol against r²SCAN+rVV10": {"on_each_member's_sign": {"agree": 2, "disagree": 0}, "on_each_pair's_order": {"agree": 1, "disagree": 0}, "mean_difference": -0.075, "mean_absolute_difference_as_percent_of_the_mean_size": 22.9, "mean_absolute_difference_in_changes_between_members_as_percent_of_their_mean_size": 22.9}, "LDA against r²SCAN+rVV10": {"on_each_member's_sign": {"agree": 2, "disagree": 0}, "on_each_pair's_order": {"agree": 1, "disagree": 0}, "mean_difference": -0.095, "mean_absolute_difference_as_percent_of_the_mean_size": 30.1, "mean_absolute_difference_in_changes_between_members_as_percent_of_their_mean_size": 30.1}, "RPBE against r²SCAN+rVV10": {"on_each_member's_sign": {"agree": 2, "disagree": 0}, "on_each_pair's_order": {"agree": 1, "disagree": 0}, "mean_difference": -0.05, "mean_absolute_difference_as_percent_of_the_mean_size": 19.3, "mean_absolute_difference_in_changes_between_members_as_percent_of_their_mean_size": 19.3}}}, {"quantity": "the electron barrier at the top electrode, with the polarisation pointing away from it, with HSE06's band edges, in eV", "methods_and_checks": ["Each is a shorted, periodic stack at 0 K, relaxed in r²SCAN+rVV10 in VASP from one domain, with interfaces that the learned potential PET-MAD proposed. The other methods are single points on that structure. The electrodes are strained onto the film, by amounts and in cells that can differ between members. An alloy is one ordered arrangement. A stack with an electrode of pure Fe, Co or Ni has collinear spin, and any other has no spin, even if it's magnetic. A barrier is the distance from the Fermi level to the film's band edge, extrapolated to its outermost cations along the straight line of the electrostatic potential at its middle's atoms, whose slope is the field. In a polar (001) fluorite that line is fitted with a tail from each face, which falls to 31% a plane, so its field is the one that the middle would have without the faces' distortions. The values with HSE06's edges are r²SCAN+rVV10's, moved by HSE06's shift of the edge in the film's bulk, so for one bulk their changes are r²SCAN+rVV10's own. These ideal interfaces miss our marks against measured ones, which are rough, oxidised and full of defects. Our 52 barriers with HSE06's edges are a mean of 0.6 eV (28%) off, counting three that we couldn't calculate as wholly wrong, and their changes between electrodes 0.47 eV (94%), with 71% of signs right. In GaN the Fermi level always came out too near the valence band, by up to 1.2 eV. In our own tests, HSE06 in the whole stack differed from its edges alone by a mean of 0.15 eV, and by up to 0.7 (25%). An electrode twice as thick moved two stacks' barriers by up to 0.07 eV (3%), and Quantum ESPRESSO matched VASP's PBEsol barriers to a mean of 0.01 eV (under 1%). Faces of nearly the same energy can have very different barriers, and the search can miss a lower one. Between HfO₂, Hf₀.₅Zr₀.₅O₂ and ZrO₂ on one electrode, beyond the usual shift between those films, 30% of the barriers differed by over 0.25 eV (14% of their mean), and the worst by 2.5 eV, which can reverse the change on switching. So such a difference may come from the face that was found, and not from the film or electrode."], "members": [{"member": "PbTiO₃", "note": "Its cell has 15 Å², with an electrode strained by up to 9%. It has doubts on the k-mesh. ", "HSE06's edges on r²SCAN+rVV10's line-up": 1.1}, {"member": "PbZr₀.₅Ti₀.₅O₃", "note": "Its cell has 32 Å², with an electrode strained by up to 0%. It has no rotation axis, so its faces can slide as they relax. It has doubts on a band edge that may pin a lower method.", "HSE06's edges on r²SCAN+rVV10's line-up": 1.71}]}, {"quantity": "the electron barrier at the top electrode, with the polarisation pointing away from it, in eV", "methods_and_checks": ["Each is a shorted, periodic stack at 0 K, relaxed in r²SCAN+rVV10 in VASP from one domain, with interfaces that the learned potential PET-MAD proposed. The other methods are single points on that structure. The electrodes are strained onto the film, by amounts and in cells that can differ between members. An alloy is one ordered arrangement. A stack with an electrode of pure Fe, Co or Ni has collinear spin, and any other has no spin, even if it's magnetic. A barrier is the distance from the Fermi level to the film's band edge, extrapolated to its outermost cations along the straight line of the electrostatic potential at its middle's atoms, whose slope is the field. In a polar (001) fluorite that line is fitted with a tail from each face, which falls to 31% a plane, so its field is the one that the middle would have without the faces' distortions. These ideal interfaces miss our marks against measured ones, which are rough, oxidised and full of defects. Our 52 barriers with HSE06's edges are a mean of 0.6 eV (28%) off, counting three that we couldn't calculate as wholly wrong, and their changes between electrodes 0.47 eV (94%), with 71% of signs right. In GaN the Fermi level always came out too near the valence band, by up to 1.2 eV. In our own tests, HSE06 in the whole stack differed from its edges alone by a mean of 0.15 eV, and by up to 0.7 (25%). An electrode twice as thick moved two stacks' barriers by up to 0.07 eV (3%), and Quantum ESPRESSO matched VASP's PBEsol barriers to a mean of 0.01 eV (under 1%). Faces of nearly the same energy can have very different barriers, and the search can miss a lower one. Between HfO₂, Hf₀.₅Zr₀.₅O₂ and ZrO₂ on one electrode, beyond the usual shift between those films, 30% of the barriers differed by over 0.25 eV (14% of their mean), and the worst by 2.5 eV, which can reverse the change on switching. So such a difference may come from the face that was found, and not from the film or electrode."], "members": [{"member": "PbTiO₃", "note": "Its cell has 15 Å², with an electrode strained by up to 9%. It has doubts on the k-mesh. ", "r²SCAN+rVV10": 0.57, "PBEsol": 0.45, "LDA": 0.42, "RPBE": 0.47}, {"member": "PbZr₀.₅Ti₀.₅O₃", "note": "Its cell has 32 Å², with an electrode strained by up to 0%. It has no rotation axis, so its faces can slide as they relax. It has doubts on a band edge that may pin a lower method.", "r²SCAN+rVV10": 1.4, "PBEsol": 1.17, "LDA": 1.13, "RPBE": 1.2}], "agreement": {"margin": 0.05, "all methods": {"on_each_member's_sign": {"agree": 2, "disagree": 0}, "on_each_pair's_order": {"agree": 1, "disagree": 0}}, "PBEsol against r²SCAN+rVV10": {"on_each_member's_sign": {"agree": 2, "disagree": 0}, "on_each_pair's_order": {"agree": 1, "disagree": 0}, "mean_difference": -0.175, "mean_absolute_difference_as_percent_of_the_mean_size": 17.8, "mean_absolute_difference_in_changes_between_members_as_percent_of_their_mean_size": 13.3}, "LDA against r²SCAN+rVV10": {"on_each_member's_sign": {"agree": 2, "disagree": 0}, "on_each_pair's_order": {"agree": 1, "disagree": 0}, "mean_difference": -0.21, "mean_absolute_difference_as_percent_of_the_mean_size": 21.3, "mean_absolute_difference_in_changes_between_members_as_percent_of_their_mean_size": 14.5}, "RPBE against r²SCAN+rVV10": {"on_each_member's_sign": {"agree": 2, "disagree": 0}, "on_each_pair's_order": {"agree": 1, "disagree": 0}, "mean_difference": -0.15, "mean_absolute_difference_as_percent_of_the_mean_size": 15.2, "mean_absolute_difference_in_changes_between_members_as_percent_of_their_mean_size": 12.0}}}, {"quantity": "the upward polarisation in the film's middle, as a share of the bulk's at the same strain, after relaxing from the upward state", "methods_and_checks": ["Each is a shorted, periodic stack at 0 K, relaxed in r²SCAN+rVV10 in VASP from one domain, with interfaces that the learned potential PET-MAD proposed. The other methods are single points on that structure. The electrodes are strained onto the film, by amounts and in cells that can differ between members. An alloy is one ordered arrangement. A stack with an electrode of pure Fe, Co or Ni has collinear spin, and any other has no spin, even if it's magnetic. The barriers' changes on switching also miss our mark. Eight are a mean of 0.7 eV (130%) from measured ones, which is worse than guessing no change. SrRuO₃'s screening length on BaTiO₃ is 2.1 and 3.4 times two measured ones. An electrode twice as thick moved two stacks' changes by 0.05 eV (14 and 10%). Faces of nearly the same energy can have very different barriers, and the search can miss a lower one. Between HfO₂, Hf₀.₅Zr₀.₅O₂ and ZrO₂ on one electrode, beyond the usual shift between those films, 30% of the barriers differed by over 0.25 eV (14% of their mean), and the worst by 2.5 eV, which can reverse the change on switching. So such a difference may come from the face that was found, and not from the film or electrode."], "members": [{"member": "PbTiO₃", "note": "Its cell has 15 Å², with an electrode strained by up to 9%. It has doubts on the k-mesh. ", "r²SCAN+rVV10": 0.74}, {"member": "PbZr₀.₅Ti₀.₅O₃", "note": "Its cell has 32 Å², with an electrode strained by up to 0%. It has no rotation axis, so its faces can slide as they relax. It has doubts on a band edge that may pin a lower method.", "r²SCAN+rVV10": 0.92}]}, {"quantity": "the top electrode's electron barrier with the polarisation pointing away from it, less that with it pointing towards it, in eV", "methods_and_checks": ["Each is a shorted, periodic stack at 0 K, relaxed in r²SCAN+rVV10 in VASP from one domain, with interfaces that the learned potential PET-MAD proposed. The other methods are single points on that structure. The electrodes are strained onto the film, by amounts and in cells that can differ between members. An alloy is one ordered arrangement. A stack with an electrode of pure Fe, Co or Ni has collinear spin, and any other has no spin, even if it's magnetic. A barrier is the distance from the Fermi level to the film's band edge, extrapolated to its outermost cations along the straight line of the electrostatic potential at its middle's atoms, whose slope is the field. In a polar (001) fluorite that line is fitted with a tail from each face, which falls to 31% a plane, so its field is the one that the middle would have without the faces' distortions. A cubic electrode on a perovskite starts from one registry in both polarities, and otherwise each polarity has its own lowest interfaces. A change in their bonding can outweigh the imperfect screening, and reverse the sign. The barriers' changes on switching also miss our mark. Eight are a mean of 0.7 eV (130%) from measured ones, which is worse than guessing no change. SrRuO₃'s screening length on BaTiO₃ is 2.1 and 3.4 times two measured ones. An electrode twice as thick moved two stacks' changes by 0.05 eV (14 and 10%). Faces of nearly the same energy can have very different barriers, and the search can miss a lower one. Between HfO₂, Hf₀.₅Zr₀.₅O₂ and ZrO₂ on one electrode, beyond the usual shift between those films, 30% of the barriers differed by over 0.25 eV (14% of their mean), and the worst by 2.5 eV, which can reverse the change on switching. So such a difference may come from the face that was found, and not from the film or electrode."], "members": [{"member": "PbTiO₃", "note": "Its cell has 15 Å², with an electrode strained by up to 9%. It has doubts on the k-mesh. "}, {"member": "PbZr₀.₅Ti₀.₅O₃", "note": "Its cell has 32 Å², with an electrode strained by up to 0%. It has no rotation axis, so its faces can slide as they relax. It has doubts on a band edge that may pin a lower method.", "PBEsol": 1.02, "LDA": 1.03, "RPBE": 1.02}]}, {"quantity": "the top electrode's effective screening length, in Å", "methods_and_checks": ["Each is a shorted, periodic stack at 0 K, relaxed in r²SCAN+rVV10 in VASP from one domain, with interfaces that the learned potential PET-MAD proposed. The other methods are single points on that structure. The electrodes are strained onto the film, by amounts and in cells that can differ between members. An alloy is one ordered arrangement. A stack with an electrode of pure Fe, Co or Ni has collinear spin, and any other has no spin, even if it's magnetic. A barrier is the distance from the Fermi level to the film's band edge, extrapolated to its outermost cations along the straight line of the electrostatic potential at its middle's atoms, whose slope is the field. In a polar (001) fluorite that line is fitted with a tail from each face, which falls to 31% a plane, so its field is the one that the middle would have without the faces' distortions. The effective screening length is ε₀ times the barrier's change on switching, over the displacement field's. A cubic electrode on a perovskite starts from one registry in both polarities, and otherwise each polarity has its own lowest interfaces. A change in their bonding can outweigh the imperfect screening, and reverse the sign. The barriers' changes on switching also miss our mark. Eight are a mean of 0.7 eV (130%) from measured ones, which is worse than guessing no change. SrRuO₃'s screening length on BaTiO₃ is 2.1 and 3.4 times two measured ones. An electrode twice as thick moved two stacks' changes by 0.05 eV (14 and 10%). Faces of nearly the same energy can have very different barriers, and the search can miss a lower one. Between HfO₂, Hf₀.₅Zr₀.₅O₂ and ZrO₂ on one electrode, beyond the usual shift between those films, 30% of the barriers differed by over 0.25 eV (14% of their mean), and the worst by 2.5 eV, which can reverse the change on switching. So such a difference may come from the face that was found, and not from the film or electrode."], "members": [{"member": "PbTiO₃", "note": "Its cell has 15 Å², with an electrode strained by up to 9%. It has doubts on the k-mesh. "}, {"member": "PbZr₀.₅Ti₀.₅O₃", "note": "Its cell has 32 Å², with an electrode strained by up to 0%. It has no rotation axis, so its faces can slide as they relax. It has doubts on a band edge that may pin a lower method.", "r²SCAN+rVV10": 0.063}]}, {"quantity": "the field along the polarisation, in MV/cm", "methods_and_checks": ["Each is a shorted, periodic stack at 0 K, relaxed in r²SCAN+rVV10 in VASP from one domain, with interfaces that the learned potential PET-MAD proposed. The other methods are single points on that structure. The electrodes are strained onto the film, by amounts and in cells that can differ between members. An alloy is one ordered arrangement. A stack with an electrode of pure Fe, Co or Ni has collinear spin, and any other has no spin, even if it's magnetic. A barrier is the distance from the Fermi level to the film's band edge, extrapolated to its outermost cations along the straight line of the electrostatic potential at its middle's atoms, whose slope is the field. In a polar (001) fluorite that line is fitted with a tail from each face, which falls to 31% a plane, so its field is the one that the middle would have without the faces' distortions. A cubic electrode on a perovskite starts from one registry in both polarities, and otherwise each polarity has its own lowest interfaces. A change in their bonding can outweigh the imperfect screening, and reverse the sign. The barriers' changes on switching also miss our mark. Eight are a mean of 0.7 eV (130%) from measured ones, which is worse than guessing no change. SrRuO₃'s screening length on BaTiO₃ is 2.1 and 3.4 times two measured ones. An electrode twice as thick moved two stacks' changes by 0.05 eV (14 and 10%). Faces of nearly the same energy can have very different barriers, and the search can miss a lower one. Between HfO₂, Hf₀.₅Zr₀.₅O₂ and ZrO₂ on one electrode, beyond the usual shift between those films, 30% of the barriers differed by over 0.25 eV (14% of their mean), and the worst by 2.5 eV, which can reverse the change on switching. So such a difference may come from the face that was found, and not from the film or electrode."], "members": [{"member": "PbTiO₃", "note": "Its cell has 15 Å², with an electrode strained by up to 9%. It has doubts on the k-mesh. "}, {"member": "PbZr₀.₅Ti₀.₅O₃", "note": "Its cell has 32 Å², with an electrode strained by up to 0%. It has no rotation axis, so its faces can slide as they relax. It has doubts on a band edge that may pin a lower method.", "r²SCAN+rVV10": -3.2, "PBEsol": -3.01, "LDA": -3.04, "RPBE": -3.01}]}]}